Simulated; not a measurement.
{"formula": "Mn2Ge3O8", "space_group": "C2/m", "property": "magnetic ordering temperature, exchange couplings and magnons", "method": {"name": "r²SCAN+U (U = 1.7 eV on Mn) fit to collinear orders' energies, with a classical Monte Carlo", "program": "The DFT code and UppASD 6.0.2", "known_error": "On oxides and fluorides with a U it was mostly too low, and came within a quarter of the measured ordering temperature for 7 of 9 in our first test but only 1 of 11 in a second, where it gave 0.1 to 2 times the measured one, and it was far too high for a ferromagnetic iodide."}, "notes": ["The couplings are from the energies of collinear orders, with the relaxed crystal held. 19 runs were made, in cells of up to 26 atoms. The k-meshes have 32 to 72 points.", "The Curie–Weiss temperature is much rougher than an ordering temperature, and can have the wrong sign where couplings compete.", "A coupling's neighbours are the number of such pairs that an atom of its first site has, on average.", "With the same couplings, quantum spins S would have mean-field and Curie–Weiss temperatures (S + 1)/S times as large as these classical ones.", "With a U the couplings and magnons may still be too strong. Classical spins order too low, which can hide that in the temperature.", "The remaining notes are on the crystal's structure and ground state.", "In our tests on oxides of divalent Mn or Ni, the gap in r²SCAN with a U was mostly too narrow, by up to 1.8 eV.", "r²SCAN+U can choose the wrong magnetic order, or give one to a crystal that really has none."], "caution": "Some of these results are doubtful; see the notes after them.", "structure": {"cell": {"a": 10.498, "b": 5.771, "c": 4.881, "beta": 109.36}, "sites": [["Mn", "4i", 0.2809, 0, 0.8461], ["Ge", "2a", 0, 0, 0], ["Ge", "4h", 0, 0.2629, 0.5], ["O", "4i", 0.1007, 0, 0.4046], ["O", "4i", 0.3935, 0, 0.5618], ["O", "8j", 0.1067, 0.2236, 0.8926]], "relaxed_in": "r²SCAN+U (U = 1.7 eV on Mn)", "starting_structure": "a calculated one from the Alexandria database"}, "values": {"neel_temperature_K": 9.4, "mean_field_temperature_K": 17, "curie_weiss_temperature_K": -5.8, "model_keeps_the_order": true, "magnon_bandwidth_meV": 3.2, "fastest_magnon_speed_km_per_s": 0.89, "mean_spins_with_what_they_induce_μB": {"Mn": 5.0}, "chief_couplings": [{"pair": "Mn–Mn", "distance_Å": 3.41, "neighbours": 2, "spins": "parallel", "J_meV": 1.24}, {"pair": "Mn–Mn", "distance_Å": 4.33, "neighbours": 3, "spins": "67% opposed", "J_meV": -0.28}, {"pair": "Mn–Mn", "distance_Å": 4.88, "neighbours": 2, "spins": "opposed", "J_meV": -0.11}, {"pair": "Mn–Mn", "distance_Å": 5.74, "neighbours": 1, "spins": "opposed", "J_meV": -0.14}, {"pair": "Mn–Mn", "distance_Å": 5.77, "neighbours": 2, "spins": "parallel", "J_meV": -0.29}, {"pair": "Mn–Mn", "distance_Å": 5.99, "neighbours": 4, "spins": "parallel", "J_meV": 0.04}, {"pair": "Mn–Mn", "distance_Å": 6.51, "neighbours": 1, "spins": "opposed", "J_meV": -0.67}, {"pair": "Mn–Mn", "distance_Å": 6.54, "neighbours": 4, "spins": "opposed", "J_meV": -0.32}, {"pair": "Mn–Mn", "distance_Å": 6.55, "neighbours": 1, "spins": "parallel", "J_meV": -0.4}]}, "ground_state": {"method": "r²SCAN+U", "program": "dft", "energy_above_hull_meV_per_atom": 4, "magnetic_order": "antiferromagnetic"}, "notes_on_the_results": {"notes": ["They are fitted to E = −Σ J e·e over pairs of unit vectors, so a positive J favours parallel spins. There are 10 couplings, out to 6.6 Å, which take in those of longer bonds. The fit misses the energies by 0.00 meV per spin, where those energies span 4.5 meV per spin.", "All of one atom's couplings add up to: Mn +4.30 meV. In such a sum each counts as positive where it favours this order. In the model, parallel spins lie 2.9 meV per spin above this order, with the structure held.", "Cooled in UppASD, the model ends in a spiral or canted state, 0.01 meV per spin below this order. That gain is only 0.3% of the cooled state's energy. In that state the Mn–Mn pairs at 4.33 Å that are opposed in this order have a mean cosine of −0.93, and the Mn–Mn pairs at 6.55 Å that are parallel in this order have a mean cosine of +0.66. That is so near to this order that it counts as the same.", "The magnons are from linear spin-wave theory without anisotropy. The long waves' speed in the slowest direction couldn't be settled."]}, "run_times": {"this_property": ["r²SCAN+U single point, 10 runs (spin-polarised): from 14 s (13 atoms, 72 k-points) to 53 s (26 atoms, 32 k-points) on 4 vCPUs (AMD EPYC), summing to 4.0 min.", "r²SCAN+U single point, 9 runs (26 atoms, spin-polarised): from 7 s (36 k-points) to 12 s (32 k-points) on 16 vCPUs (AMD EPYC), summing to 84 s.", "UppASD, classical Heisenberg Monte Carlo temperature scan with the model's ground state and spin waves (4 spins and 40 couplings per cell, supercells of some thousands of spins): 89 s on 16 vCPUs (Intel Xeon).", "Together these used 62 vCPU-minutes."]}}